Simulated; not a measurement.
{"formula": "La2Rh3Bi5", "space_group": "Cmc2_1", "property": "plasma frequency and Fermi velocity", "method": {"name": "r²SCAN+rVV10", "program": "The DFT code and BoltzTraP2 26.3.1", "known_error": "In our tests on 28 metals, its plasma frequencies missed the measured ones by 13% in the median and were mostly too high, most of all in the magnets Fe and FeSn, at 1.7 and 2.6 times the measured."}, "notes": ["BoltzTraP2 interpolated the bands from 600 irreducible k-points. The sums over the Fermi surface are at 300 K, without spin–orbit coupling. The plasma frequency is Drude's, unscreened. All electrons are taken to have one mean free path λ, which isn't calculated. Correlations that make electrons heavier are left out."], "structure": {"cell": {"a": 4.708, "b": 27.222, "c": 7.611}, "sites": [["La", "4a", 0, 0.0262, 0], ["La", "4a", 0, 0.3316, 0.0315], ["Rh", "4a", 0, 0.1022, 0.7553], ["Rh", "4a", 0, 0.2734, 0.5563], ["Rh", "4a", 0, 0.4477, 0.7905], ["Bi", "4a", 0, 0.0956, 0.3767], ["Bi", "4a", 0, 0.203, 0.834], ["Bi", "4a", 0, 0.2141, 0.2572], ["Bi", "4a", 0, 0.3782, 0.5082], ["Bi", "4a", 0, 0.4545, 0.1683]], "relaxed_in": "r²SCAN+rVV10", "starting_structure": "a calculated one from the Alexandria database"}, "values": {"plasma_frequency_eV": 1.35, "rms_fermi_velocity_1e5_m_per_s": 2.01, "resistivity_times_mean_free_path_1e-16_ohm_m2": 61.9, "lowest_plasma_frequency_eV": 1.06, "highest_plasma_frequency_eV": 1.49, "resistivity_times_mean_free_path_along_best_axis_1e-16_ohm_m2": 52.6, "resistivity_times_mean_free_path_along_worst_axis_1e-16_ohm_m2": 94.6}, "ground_state": {"method": "r²SCAN+rVV10", "program": "dft", "energy_above_hull_meV_per_atom": 35, "magnetic_order": "none"}, "notes_on_the_results": {"notes": ["The plasma frequency is 1.49 eV along a, 1.45 along c and 1.06 along b, with a root mean square of 1.35. On their own k-mesh, these sums have 0.42 states per eV and atom at the Fermi level.", "The resistivity times λ is 52.6 × 10⁻¹⁶ Ω m² along a, 53.0 along c and 94.6 along b, with a harmonic mean of 61.9."]}, "run_times": {"this_property": ["r²SCAN+rVV10 single point with band energies, 7 runs (20 atoms, 135 k-points): from 66 s (bands at 40 k-points) to 5.7 min (bands at 320 k-points) on 16 vCPUs, summing to 20 min.", "BoltzTraP2, band interpolation and Boltzmann transport, 4 runs (20 atoms, 9 bands): from 3 s (96 irreducible k-points) to 4 s (600 irreducible k-points) on 4 vCPUs (AMD EPYC), summing to 15 s.", "Together these used 5.3 vCPU-hours."]}}